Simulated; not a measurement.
{"formula": "Y4IrCu3", "space_group": "Pmm2", "property": "relaxed structure and formation energy", "method": {"name": "r²SCAN", "program": "dft", "known_error": "On alloys and other crystals with few anions or none in our tests, it missed measured formation enthalpies by 0.05 eV per atom and volumes by 1.5% on average. Its competing phases and elements may have used one too. Put on one zero, their energies agreed within 0.13 meV per atom in nine of ten, but about one magnetic run in fifty ended in another state."}, "notes": ["A learned potential took the relaxation's first steps, and DFT finished it. No distortion of lower symmetry was looked for, except any that an order of spins or orbitals brings, so the crystal may be unstable against one.", "The values with spin–orbit coupling rest on a further run, with no atom moved. All the others leave it out.", "The hull is built from a list of measured and predicted phases of these elements, in the same method. Most of those were relaxed by a learned potential and then loosely by DFT, which in a few left the potential's cell as it was.", "In our tests the cohesive energies of 22 transition metals missed by 0.4 eV per atom on average, and a compound carries its elements' errors in proportion.", "The states at the Fermi level are averaged over about 0.1 eV.", "A label such as Y1 counts that element's sites, in the structure's order.", "The formation energy is relative to hcp Y (ferromagnetic in r²SCAN, unlike the real metal; the moments lower it by about 40 meV per atom), fcc Ir and fcc Cu.", "Our list of phases has no other structure of this formula, so none was compared."], "values": {"formation_energy_eV_per_atom": -0.431, "energy_above_hull_meV_per_atom": 9, "cohesive_energy_eV_per_atom": 4.84, "band_gap_eV": 0.0, "states_at_fermi_level_per_eV_per_atom": 0.65, "unenhanced_sommerfeld_coefficient_mJ_per_K2_per_mol_of_atoms": 1.53, "density_g_per_cm3": 7.12, "volume_Å3_per_atom": 21.52, "magnetic_order": "none", "formation_energy_with_spin_orbit_eV_per_atom": -0.425, "band_gap_with_spin_orbit_eV": 0.0, "states_at_fermi_level_with_spin_orbit_per_eV_per_atom": 0.65, "dimensions_of_bonding": 3, "is_polar": true, "nearest_neighbours_Å": {"Cu–Cu": 2.6, "Ir–Cu": 2.69, "Y–Cu": 2.86, "Y–Ir": 2.86}, "neighbours": {"Y1": "1 Ir at 2.86 Å, 6 Cu (2 at 2.91 and 4 at 3.01 Å) and 6 Y at 3.66 Å", "Y2": "7 Cu (2 at 2.86, 1 at 2.95 and 4 at 3.00 Å) and 8 Y (2 at 3.66, 4 at 3.73 and 2 at 3.81 Å)", "Y3": "2 Ir at 2.89 Å, 5 Cu (4 at 2.97 and 1 at 3.07 Å) and 8 Y (2 at 3.56, 4 at 3.73 and 2 at 3.81 Å)", "Y4": "3 Cu (2 at 2.91 and 1 at 3.03 Å), 4 Ir at 2.97 Å and 6 Y (2 at 3.56 and 4 at 3.66 Å)", "Ir": "2 Cu at 2.69 Å and 7 Y (1 at 2.86, 2 at 2.89 and 4 at 2.97 Å)", "Cu1": "2 Ir at 2.69 Å and 7 Y (2 at 2.91, 1 at 2.95 and 4 at 2.97 Å)", "Cu2 and Cu3": "2 Cu at 2.60 Å (115° apart) and 7 Y at 2.86 to 3.07 Å"}, "shortest_distances_of_other_pairs_Å": {"Ir–Ir": 3.81}, "lowest_mixture_of_other_formulas": [{"formula": "YCu", "space_group": "Pnma", "share_of_atoms": 0.5, "formation_energy_eV_per_atom": -0.242, "structure_is_from": "the Materials Project"}, {"formula": "Y2IrCu", "space_group": "P2_1/m", "share_of_atoms": 0.5, "formation_energy_eV_per_atom": -0.636, "structure_is_from": "Alexandria"}], "energy_above_that_mixture_meV_per_atom": 9}, "structure": {"cell": {"a": 3.812, "b": 4.383, "c": 10.308}, "sites": [["Y", "1a", 0, 0, 0], ["Y", "1b", 0, 0.5, 0.2848], ["Y", "1c", 0.5, 0, 0.5117], ["Y", "1d", 0.5, 0.5, 0.7838], ["Ir", "1a", 0, 0, 0.7223], ["Cu", "1b", 0, 0.5, 0.571], ["Cu", "1c", 0.5, 0, 0.2135], ["Cu", "1d", 0.5, 0.5, 0.0778]], "relaxed_in": "r²SCAN", "before_relaxation": {"source": "a calculated one from the Alexandria database", "space_group": "Pmm2", "cell": {"a": 3.789, "b": 4.407, "c": 10.466}, "sites": [["Y", "1a", 0, 0, 0], ["Y", "1b", 0, 0.5, 0.2874], ["Y", "1c", 0.5, 0, 0.5125], ["Y", "1d", 0.5, 0.5, 0.7854], ["Ir", "1a", 0, 0, 0.7243], ["Cu", "1b", 0, 0.5, 0.5709], ["Cu", "1c", 0.5, 0, 0.2166], ["Cu", "1d", 0.5, 0.5, 0.0772]]}}, "notes_on_the_results": {"notes": ["The relaxed crystal is itself among the listed phases, one from Alexandria.", "No lower state came from starting with parallel or opposed spins."]}, "run_times": {"relaxation_and_ground_state": ["The learned potential PET-MAD, first guess at the structure, which DFT may not use (8 atoms): 14 s on 4 vCPUs (AMD EPYC).", "r²SCAN single point, 8 runs (8 atoms): from 16 s (192 k-points, light settings) to 53 s (192 k-points, spin-polarised, light settings) on 4 vCPUs (AMD EPYC), summing to 4.4 min.", "r²SCAN single point, 4 runs (16 atoms, 96 k-points, spin-polarised, light settings): 34 to 43 s each on 16 vCPUs (AMD EPYC), summing to 2.6 min.", "r²SCAN relaxation, 2 runs (8 atoms): 23 s (240 k-points, 6 steps) and 25 s (528 k-points, 5 steps) on 16 vCPUs (AMD EPYC).", "r²SCAN single point with band energies (8 atoms, 252 k-points, bands at 236 k-points): 23 s on 16 vCPUs (AMD EPYC).", "r²SCAN single point with density of states (8 atoms, 120 k-points, 960-point k-mesh for the density of states): 39 s on 4 vCPUs (AMD EPYC).", "r²SCAN+SOC single point with density of states (8 atoms, 120 k-points, 960-point k-mesh for the density of states): 50 s on 16 vCPUs (AMD EPYC).", "Together these used 95 vCPU-minutes."]}}